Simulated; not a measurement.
{"material": "amorphous Ta₀.₇Si₀.₃O₁.₇₁N₀.₄₃ on 4H-SiC", "family": "amorphous insulators on GaN and silicon carbide", "design": {"channel": "4H-SiC", "host": "Ta", "guest": "Si", "share": 0.3, "nitrogen": 0.2}, "what": "one cell of amorphous Ta₀.₇Si₀.₃O₁.₇₁N₀.₄₃", "formula": "Ta23N13O58Si10", "method": "Quenched from the melt with the learned potential PET-MAD, which also gave the vibrations, and relaxed with its cell in r²SCAN (our DFT code). The gap with vibrations is from one snapshot, so its difference from the gap at rest is noisy. A gap is at Γ. It passes over one filled level for every 20 anions, and up to as many empty ones that are spread over fewer than ten atoms. The optical permittivity is from r²SCAN in VASP.", "check_against_measurements": {"summary": "Barriers for holes were compared with 18 photoemission values from three groups, mostly of simple oxides on GaN. A change of insulator within one group's values was 0.63 eV off, against 1.03 eV for predicting no change, but among the metal oxides alone it was hardly better than predicting no change. Barriers for electrons failed the same check (1.6 eV off, no better than no change), and oxynitrides, the interface's own dipole and the other properties are unchecked.", "properties": {"barrier for holes": {"bar": "missed, with an error in a change of 0.63 eV, where 0.5 was allowed and predicting no change gives 1.03", "least_change_taken_as_resolved": "0.65 eV"}}, "failed": {"barrier for electrons": "an error in a change of 1.63 eV, against a bar of 0.50 and 1.60 for predicting no change"}}, "known_limit": "Against 12 measured cases on GaN and SiC, ten of this method's conduction edges were within about 0.8 eV, as often high as low. MgO's was about 3 eV too low, and that of an oxide of Al and Ti 1.5 eV too high. So a change in the barrier for electrons between insulators was no better than predicting none.", "caveats": ["By our own rule, a cell is partly crystallised if its cations' strongest Bragg peak is over half a perfect crystal's. Glassy ones have 0.15 to 0.4 of it, and some lie between.", "The hybrid's gaps of these glasses can miss those of real films by about 2 eV either way. Silica's is 9.9 eV against a measured 8.9 (Afanas'ev and Stesmans, 2000), and MgO's barriers on GaN are 2.3 eV for holes and 0.1 for electrons, against a measured 1.2 and 2.8 (Supardan and colleagues, 2019)."], "quench_ps": 13.8, "partly_crystallised": false, "density_g_cm3": 5.794, "optical_permittivity_zz": 3.8, "gap_ev": {"r2scan": 3.444, "hse06": 4.345, "dielectric_dependent_pbe0": 5.214, "dielectric_dependent_pbe0_with_vibrations": 5.036}, "cations": {"Si": {"anions_around": 4.0, "median_bond_angstrom": 1.633}, "Ta": {"anions_around": 5.304, "median_bond_angstrom": 1.96}}, "largest_force_left_ev_angstrom": 0.017, "structure_from_learned_potential": {"lattice_angstrom": [[11.618, 0.0, 0.0], [0.0, 11.618, 0.0], [0.0, 0.0, 11.618]], "sites_fractional": [["O", 0.2361, 0.5915, 0.3062], ["O", 0.671, 0.9948, 0.0081], ["O", 0.0778, 0.647, 0.1076], ["O", 0.0541, 0.0077, 0.5724], ["N", 0.4847, 0.1113, 0.5174], ["O", 0.6809, 0.8369, 0.2079], ["O", 0.7989, 0.9444, 0.8185], ["O", 0.3998, 0.3629, 0.8272], ["Ta", 0.6246, 0.0505, 0.4527], ["O", 0.4599, 0.6124, 0.7525], ["Ta", 0.441, 0.2177, 0.8991], ["O", 0.2758, 0.1565, 0.8736], ["N", 0.0456, 0.996, 0.8458], ["Ta", 0.8122, 0.2741, 0.5524], ["Ta", 0.5249, 0.9085, 0.9479], ["O", 0.4847, 0.163, 0.7454], ["Si", 0.7094, 0.7016, 0.2417], ["O", 0.3053, 0.6212, 0.0871], ["O", 0.7938, 0.4654, 0.1479], ["O", 0.6873, 0.9139, 0.4984], ["Si", 0.5244, 0.2058, 0.6225], ["Ta", 0.8824, 0.8625, 0.1911], ["Ta", 0.3667, 0.651, 0.4536], ["O", 0.1521, 0.214, 0.076], ["N", 0.8463, 0.7011, 0.1847], ["N", 0.0394, 0.4211, 0.1143], ["Ta", 0.4478, 0.4528, 0.7013], ["O", 0.2441, 0.1032, 0.462], ["O", 0.8787, 0.1313, 0.6929], ["N", 0.9179, 0.2371, 0.2122], ["Si", 0.5023, 0.2647, 0.168], ["O", 0.7922, 0.4265, 0.5145], ["O", 0.5754, 0.3825, 0.18], ["O", 0.7425, 0.16, 0.4157], ["O", 0.5881, 0.1543, 0.1553], ["O", 0.7094, 0.7053, 0.3824], ["Si", 0.1853, 0.6578, 0.021], ["N", 0.8558, 0.8563, 0.6406], ["O", 0.7804, 0.6333, 0.7205], ["Si", 0.0078, 0.6172, 0.8731], ["N", 0.5304, 0.0135, 0.3229], ["O", 0.0363, 0.2481, 0.8747], ["O", 0.8277, 0.1344, 0.9246], ["Ta", 0.8156, 0.7953, 0.4759], ["Ta", 0.8851, 0.5426, 0.6171], ["Si", 0.1261, 0.0235, 0.4501], ["Si", 0.6546, 0.3967, 0.8873], ["O", 0.4285, 0.6728, 0.2985], ["O", 0.8961, 0.8757, 0.3669], ["O", 0.633, 0.49, 0.9885], ["Ta", 0.9492, 0.9826, 0.7009], ["O", 0.1723, 0.8995, 0.3975], ["Ta", 0.8996, 0.1295, 0.323], ["Ta", 0.7324, 0.7868, 0.7551], ["N", 0.902, 0.6602, 0.5164], ["N", 0.0543, 0.0641, 0.3253], ["O", 0.1445, 0.5848, 0.9073], ["O", 0.9157, 0.5637, 0.9617], ["O", 0.1565, 0.0008, 0.0497], ["O", 0.4745, 0.3316, 0.5933], ["O", 0.2694, 0.8035, 0.2126], ["O", 0.6467, 0.8025, 0.8983], ["Ta", 0.1394, 0.126, 0.9397], ["Si", 0.3137, 0.6711, 0.2178], ["O", 0.2705, 0.4673, 0.6893], ["O", 0.6256, 0.6052, 0.1869], ["O", 0.3034, 0.0411, 0.2449], ["O", 0.4177, 0.8552, 0.835], ["O", 0.7925, 0.3665, 0.8831], ["Si", 0.6579, 0.4828, 0.1266], ["Ta", 0.3831, 0.1096, 0.3673], ["O", 0.5951, 0.2754, 0.9209], ["O", 0.0493, 0.4825, 0.5423], ["O", 0.9854, 0.5504, 0.3069], ["O", 0.4282, 0.2447, 0.2903], ["O", 0.4966, 0.9003, 0.1038], ["O", 0.4143, 0.2613, 0.0607], ["Ta", 0.172, 0.9316, 0.2336], ["O", 0.9858, 0.7566, 0.8803], ["N", 0.0096, 0.5706, 0.7359], ["Ta", 0.0483, 0.8792, 0.9777], ["O", 0.6671, 0.2091, 0.6142], ["Ta", 0.4159, 0.7562, 0.7022], ["O", 0.4754, 0.0582, 0.9335], ["O", 0.191, 0.7898, 0.9777], ["O", 0.7866, 0.023, 0.234], ["O", 0.2509, 0.7073, 0.7147], ["O", 0.9356, 0.2246, 0.463], ["Ta", 0.6224, 0.9948, 0.1816], ["Ta", 0.0715, 0.2939, 0.1941], ["Ta", 0.1648, 0.579, 0.6651], ["Ta", 0.8867, 0.2491, 0.8249], ["O", 0.1398, 0.3625, 0.3362], ["Si", 0.7977, 0.9997, 0.9475], ["O", 0.4365, 0.5383, 0.537], ["O", 0.605, 0.438, 0.7632], ["N", 0.3985, 0.7804, 0.5401], ["O", 0.596, 0.7957, 0.6794], ["O", 0.2045, 0.6205, 0.5059], ["Ta", 0.1083, 0.5108, 0.3898], ["O", 0.8892, 0.343, 0.6838], ["Ta", 0.9379, 0.5502, 0.1274], ["N", 0.0421, 0.8563, 0.1646], ["N", 0.8864, 0.9258, 0.0312]]}, "structure_after_r2scan": {"lattice_angstrom": [[11.34, -0.267, -0.031], [-0.267, 12.009, -0.238], [-0.031, -0.238, 11.697]], "sites_fractional": [["O", 0.2386, 0.6018, 0.3075], ["O", 0.6729, 0.9935, 0.0115], ["O", 0.0833, 0.6496, 0.1176], ["O", 0.0542, 0.0132, 0.5787], ["N", 0.4914, 0.1166, 0.5099], ["O", 0.6667, 0.8342, 0.2003], ["O", 0.8037, 0.9419, 0.8248], ["O", 0.4039, 0.3539, 0.8292], ["Ta", 0.6228, 0.0417, 0.447], ["O", 0.4602, 0.6018, 0.7644], ["Ta", 0.4455, 0.211, 0.8893], ["O", 0.278, 0.1456, 0.8742], ["N", 0.046, 0.9941, 0.8504], ["Ta", 0.8161, 0.2823, 0.5521], ["Ta", 0.5222, 0.9116, 0.9377], ["O", 0.4769, 0.1642, 0.7323], ["Si", 0.6942, 0.704, 0.232], ["O", 0.3117, 0.641, 0.0904], ["O", 0.7911, 0.472, 0.1556], ["O", 0.6776, 0.9117, 0.5], ["Si", 0.5249, 0.2135, 0.6172], ["Ta", 0.8788, 0.8624, 0.1947], ["Ta", 0.3789, 0.6411, 0.4533], ["O", 0.1569, 0.2263, 0.0746], ["N", 0.8364, 0.7061, 0.1787], ["N", 0.0251, 0.4239, 0.1033], ["Ta", 0.4479, 0.4475, 0.7087], ["O", 0.2435, 0.1126, 0.462], ["O", 0.8729, 0.1172, 0.7021], ["N", 0.9237, 0.2259, 0.2052], ["Si", 0.5085, 0.2541, 0.165], ["O", 0.7895, 0.43, 0.5274], ["O", 0.5763, 0.3757, 0.1765], ["O", 0.7462, 0.1517, 0.4254], ["O", 0.5949, 0.1489, 0.1595], ["O", 0.6922, 0.7068, 0.3728], ["Si", 0.1878, 0.6713, 0.0275], ["N", 0.8505, 0.8556, 0.6415], ["O", 0.7842, 0.6352, 0.7298], ["Si", 0.0066, 0.6243, 0.8732], ["N", 0.5209, 0.0099, 0.3182], ["O", 0.0428, 0.2415, 0.8731], ["O", 0.8337, 0.1323, 0.9317], ["Ta", 0.7994, 0.7935, 0.4749], ["Ta", 0.88, 0.5546, 0.6146], ["Si", 0.1234, 0.0278, 0.4568], ["Si", 0.6639, 0.3914, 0.8827], ["O", 0.4382, 0.6816, 0.3006], ["O", 0.8882, 0.8659, 0.3698], ["O", 0.6376, 0.4786, 0.9869], ["Ta", 0.948, 0.9815, 0.7056], ["O", 0.1711, 0.9077, 0.4062], ["Ta", 0.902, 0.1339, 0.3239], ["Ta", 0.7394, 0.7842, 0.7584], ["N", 0.887, 0.667, 0.5169], ["N", 0.047, 0.0566, 0.3338], ["O", 0.1445, 0.5994, 0.9121], ["O", 0.9139, 0.5726, 0.9641], ["O", 0.1499, 0.0104, 0.0543], ["O", 0.4689, 0.3317, 0.5925], ["O", 0.2711, 0.8094, 0.2289], ["O", 0.6424, 0.8074, 0.8941], ["Ta", 0.1391, 0.1261, 0.9445], ["Si", 0.3187, 0.6842, 0.2242], ["O", 0.2683, 0.4586, 0.6945], ["O", 0.614, 0.6001, 0.1766], ["O", 0.2993, 0.0433, 0.2423], ["O", 0.4163, 0.8477, 0.8222], ["O", 0.8042, 0.3634, 0.8763], ["Si", 0.6537, 0.4794, 0.1249], ["Ta", 0.3833, 0.1138, 0.3659], ["O", 0.6044, 0.2702, 0.9091], ["O", 0.0373, 0.4945, 0.5367], ["O", 0.9832, 0.5632, 0.3046], ["O", 0.4322, 0.2405, 0.2871], ["O", 0.4835, 0.9101, 0.0918], ["O", 0.4227, 0.2421, 0.0547], ["Ta", 0.1709, 0.9305, 0.2441], ["O", 0.9827, 0.7591, 0.8823], ["N", 0.009, 0.5741, 0.7362], ["Ta", 0.0473, 0.8843, 0.9806], ["O", 0.67, 0.2286, 0.6209], ["Ta", 0.4257, 0.7387, 0.7011], ["O", 0.4912, 0.0556, 0.9086], ["O", 0.1912, 0.8001, 0.991], ["O", 0.7813, 0.0157, 0.244], ["O", 0.2547, 0.693, 0.7144], ["O", 0.9392, 0.2409, 0.4522], ["Ta", 0.6158, 0.991, 0.1781], ["Ta", 0.0691, 0.3077, 0.183], ["Ta", 0.1662, 0.5667, 0.664], ["Ta", 0.8892, 0.2394, 0.8255], ["O", 0.1369, 0.3772, 0.327], ["Si", 0.8032, 0.001, 0.9532], ["O", 0.4483, 0.5409, 0.5432], ["O", 0.6112, 0.4351, 0.764], ["N", 0.3983, 0.7699, 0.5433], ["O", 0.6036, 0.7758, 0.6733], ["O", 0.2153, 0.6036, 0.5077], ["Ta", 0.1057, 0.5194, 0.3853], ["O", 0.9067, 0.321, 0.6814], ["Ta", 0.9376, 0.5559, 0.1265], ["N", 0.0411, 0.8543, 0.1651], ["N", 0.888, 0.9301, 0.0385]]}, "run_times": ["r²SCAN and HSE06 on the channel's crystal in our DFT code (8 atoms): 8 s on 16 vCPUs (Intel Xeon).", "melt, quench and vibrations of the glass with PET-MAD, 6 runs (104 atoms): 2,052 to 2,814 s each on 4 vCPUs (AMD EPYC).", "r²SCAN relaxation of the glass in our DFT code, 6 runs (104 atoms): 312 to 762 s each on 16 vCPUs (Intel Xeon).", "levels of the glass in our DFT code, once with HSE06 and twice with dielectric-dependent PBE0, 6 runs (104 atoms): 174 to 1,198 s each on 16 vCPUs (AMD EPYC, Intel Xeon).", "melt and quench of the insulator on the channel with PET-MAD, 10 runs (273 atoms): 737 to 3,133 s each on 16 vCPUs (AMD EPYC, Intel Xeon).", "r²SCAN relaxation of the stack in our DFT code, 10 runs (369 atoms): 167 to 811 s each on 16 vCPUs (Intel Xeon)."]}